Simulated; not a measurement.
{"material": "amorphous SiO₂/largely crystalline HfO₂ with an oxide layer of 75% Ca and 25% Zr", "family": "dipole layers between amorphous silica and largely crystalline hafnia", "design": {"dopant": "Ca", "codopant": "Zr", "share": 25}, "added_cations_1e14_per_cm2": {"Ca": 5.44, "Zr": 1.81}, "method": "Learned potentials made this structure. NEP89 quenched the two films, and PET-MAD relaxed them, and then, with every mass set to 25 u, melted the middle of the stack at 5000 K, held it at 3200 K for 4.5 ps, cooled it to 1400 K in 9 ps and then to 100 K, and relaxed it. r²SCAN at 500 eV (PAW, Γ point, dipole correction) then relaxed it for up to 12 steps, towards 0.12 eV/Å. Atoms tagged 0 stayed where the potentials put them, and those tagged 2 moved as one body. The undoped stacks' and crystalline oxides' values were calculated beforehand in the DFT code, with the same PAW files. A threshold shift is the vacuum step of a blank, which is the same stack with a layer of HfO₂, less this stack's.", "check_against_measurements": "This method missed its check: for six elements, differences between mean shifts were 0.32 V off, where 0.25 was allowed and predicting no change gives 0.44. That supports a large change's direction, and not its size. The other quantities are unchecked. No measured shift was compared for Ca. No measured shift was compared for Zr.", "limits": "There is no silicon channel, gate metal or fixed charge, and the layer was put at the interface by hand. The potentials have no explicit long-range electrostatics. PET-MAD's energies favour large dipoles more than r²SCAN's do, so it probably exaggerates differences between layers. The slab's free faces can set its gap. The melt's height is fixed by an assumed volume for each oxide, which the added thickness mostly repeats.", "note": "This is one small glass. Its step scatters from glass to glass by 0.6 to 1.2 V, depending on the layer, so only the mean of many is a prediction. A state's shares are as the DFT code divides it among the atoms, and another division would give other shares.", "zero_of_the_shifts": "The blank only adds HfO₂ to HfO₂, which should shift nothing, yet its vacuum step lies 0.26 ± 0.05 V from that of the stack with no layer, for an unknown cause. So the zero of these shifts is unsure by about that much, and those from the blank were mostly more negative than the measured ones.", "threshold_shift_of_all_cells_V": {"mean": -0.646, "standard_error": 0.07, "cells": 127, "mean_from_the_stack_with_no_layer": -0.382}, "r2SCAN": {"vacuum_step_hafnia_less_silica_eV": -0.457, "slab_gap_eV": 4.065, "highest_filled_state_shares": {"O": 0.95, "Si": 0.0, "Hf": 0.05, "Zr": 0.0, "Ca": 0.0}, "lowest_empty_state_shares": {"O": 0.48, "Si": 0.0, "Hf": 0.46, "Zr": 0.04, "Ca": 0.01}, "threshold_shift_V": -1.131, "largest_force_left_eV_per_angstrom": 0.094, "dopants": {"Ca": {"effective_coordination_number": 4.12, "oxygen_bond_angstrom": 2.298, "share_of_its_oxygens_on_Si": 0.57, "share_of_its_oxygens_on_Hf": 0.43}, "Zr": {"effective_coordination_number": 5.74, "oxygen_bond_angstrom": 2.103, "share_of_its_oxygens_on_Si": 0.0, "share_of_its_oxygens_on_Hf": 0.91}}, "Si_O_Si_bridges": 43, "oxygens_on_one_Si": 10, "O_O_bonds": 0}, "structure_from_the_learned_potentials": {"cell_angstrom": [10.5, 10.5, 29.0], "elements": "O Si O O Si O O O O O O O Si Si O O Si Si O O Si O O O O O O Si Si O Si Si O Si Si Si O Si O O O Si Si O O O O O Si Si O O Si Si O O O O O O Si O O O O Si O O O O Si O O O O Hf O O Hf O O O O O O O Hf O O O O O O Hf O O O O Hf O O O Hf Hf O O Hf Hf O O O O O O O O Hf O Hf O Hf Hf O Hf O Hf O Hf O Hf Hf O Hf O O Hf O Hf Hf O O Hf O Hf O Zr Ca Ca Zr O Ca Ca Ca O O Ca O O O O O O", "tags": "111010100010011100000100100111111011000101011111000100100001010010110010122222112211112221212122112212111122211111121222122221212111212122211211111111111111111111", "positions_angstrom": [[2.065, 4.888, 10.558], [1.462, 8.52, 13.411], [9.609, 2.262, 11.982], [10.174, 3.996, 5.382], [5.794, 1.424, 13.357], [6.128, 1.006, 5.86], [5.508, 1.424, 10.244], [4.032, 7.667, 8.483], [0.287, 7.834, 7.698], [8.171, 8.088, 8.047], [5.017, 0.054, 13.0], [9.475, 1.37, 5.773], [5.433, 10.312, 6.754], [3.366, 4.617, 9.688], [0.745, 0.22, 10.75], [9.795, 8.501, 10.032], [9.619, 8.668, 8.448], [2.504, 10.096, 7.016], [2.319, 4.42, 5.76], [2.261, 8.677, 6.214], [0.765, 8.012, 6.153], [6.932, 6.642, 10.191], [1.303, 0.606, 6.643], [10.314, 9.224, 5.542], [6.602, 6.728, 14.828], [5.412, 8.695, 6.436], [7.575, 3.194, 5.684], [2.761, 6.797, 15.025], [4.241, 9.291, 12.331], [4.494, 5.681, 10.193], [5.411, 6.666, 13.775], [8.441, 1.257, 11.545], [10.187, 4.244, 9.962], [4.936, 7.294, 7.179], [5.954, 5.549, 10.884], [5.207, 2.778, 11.015], [6.409, 2.52, 7.986], [6.594, 1.3, 9.047], [6.242, 6.45, 7.626], [3.742, 3.204, 10.465], [8.523, 5.543, 8.606], [10.267, 9.594, 11.217], [10.264, 0.127, 6.427], [7.986, 1.318, 9.918], [4.915, 2.646, 12.619], [2.71, 9.359, 12.828], [6.306, 3.954, 10.698], [5.007, 8.002, 12.967], [9.132, 2.937, 6.09], [0.816, 5.0, 6.014], [6.099, 10.469, 8.237], [2.09, 7.751, 10.267], [6.217, 2.586, 6.361], [9.75, 4.507, 8.48], [1.907, 6.918, 13.582], [9.269, 3.171, 7.694], [0.504, 5.069, 7.612], [4.152, 6.164, 6.302], [0.719, 6.55, 5.45], [4.236, 9.232, 10.703], [3.755, 4.588, 6.533], [4.073, 5.884, 14.462], [2.544, 9.824, 8.608], [3.454, 4.271, 8.097], [0.238, 8.468, 12.334], [7.463, 6.754, 8.619], [6.025, 1.763, 14.907], [7.162, 1.512, 12.507], [3.888, 0.28, 6.613], [4.923, 3.544, 6.034], [3.187, 8.613, 9.557], [9.679, 10.195, 7.89], [9.432, 9.033, 17.784], [2.728, 2.422, 21.598], [0.002, 2.414, 21.793], [4.132, 7.663, 22.088], [2.76, 0.665, 23.549], [8.012, 0.665, 23.55], [7.634, 2.386, 19.452], [2.345, 0.927, 15.054], [10.496, 5.91, 21.797], [8.006, 4.164, 23.564], [9.302, 3.998, 19.94], [4.005, 4.213, 19.966], [3.476, 0.969, 17.439], [4.637, 9.226, 17.263], [9.379, 4.16, 22.088], [2.756, 4.162, 23.559], [0.321, 0.659, 23.608], [0.991, 9.12, 14.822], [2.719, 5.908, 21.601], [3.505, 8.183, 15.289], [7.969, 5.908, 21.603], [8.303, 5.789, 19.42], [7.979, 2.424, 21.603], [0.002, 9.408, 21.789], [6.834, 4.358, 19.509], [6.503, 4.264, 16.56], [1.47, 2.413, 23.181], [8.009, 7.661, 23.554], [3.594, 3.474, 17.419], [5.567, 7.668, 23.618], [7.977, 5.866, 16.061], [0.272, 7.399, 17.274], [3.978, 7.603, 19.94], [5.601, 2.346, 18.753], [4.132, 4.164, 22.088], [6.721, 2.416, 23.185], [5.248, 9.413, 21.796], [4.116, 6.02, 17.961], [8.626, 2.768, 17.75], [9.492, 5.643, 17.766], [1.173, 1.693, 18.987], [9.048, 0.763, 19.995], [6.916, 6.558, 17.976], [0.317, 7.662, 23.613], [2.679, 5.939, 19.492], [5.572, 0.664, 23.611], [9.384, 7.659, 22.085], [5.565, 4.164, 23.617], [8.253, 9.534, 19.305], [4.138, 0.666, 22.084], [2.757, 7.661, 23.556], [6.716, 5.913, 23.188], [5.253, 2.417, 21.795], [5.207, 0.317, 18.428], [5.245, 5.916, 21.802], [5.218, 7.686, 18.352], [2.726, 9.412, 21.6], [5.308, 4.346, 18.124], [0.085, 3.252, 18.346], [7.228, 0.615, 18.221], [1.468, 9.409, 23.18], [6.252, 9.105, 19.314], [7.978, 9.412, 21.601], [2.798, 9.847, 16.163], [0.314, 4.16, 23.614], [9.389, 0.66, 22.083], [6.719, 9.413, 23.182], [3.914, 0.637, 19.962], [8.968, 1.348, 15.161], [1.465, 5.908, 23.185], [8.926, 7.642, 19.984], [7.669, 2.58, 15.906], [0.722, 3.062, 16.467], [3.02, 2.449, 19.232], [9.413, 9.694, 15.538], [0.497, 6.44, 10.681], [2.545, 2.702, 15.802], [1.526, 9.123, 17.422], [10.291, 2.89, 14.142], [0.808, 2.397, 10.525], [3.213, 4.656, 12.661], [1.588, 4.277, 19.117], [5.754, 5.661, 12.499], [1.605, 9.624, 19.599], [9.312, 7.3, 15.758], [2.057, 3.562, 14.072], [8.866, 10.196, 11.807], [1.749, 6.376, 16.198], [1.18, 7.157, 19.105], [8.6, 4.178, 15.092]]}, "structure_after_r2SCAN": {"cell_angstrom": [10.5, 10.5, 29.0], "elements": "O Si O O Si O O O O O O O Si Si O O Si Si O O Si O O O O O O Si Si O Si Si O Si Si Si O Si O O O Si Si O O O O O Si Si O O Si Si O O O O O O Si O O O O Si O O O O Si O O O O Hf O O Hf O O O O O O O Hf O O O O O O Hf O O O O Hf O O O Hf Hf O O Hf Hf O O O O O O O O Hf O Hf O Hf Hf O Hf O Hf O Hf O Hf Hf O Hf O O Hf O Hf Hf O O Hf O Hf O Zr Ca Ca Zr O Ca Ca Ca O O Ca O O O O O O", "tags": "111010100010011100000100100111111011000101011111000100100001010010110010122222112211112221212122112212111122211111121222122221212111212122211211111111111111111111", "positions_angstrom": [[2.048, 4.9, 10.519], [1.442, 8.47, 13.318], [9.571, 2.269, 11.935], [10.174, 3.996, 5.382], [5.738, 1.382, 13.317], [6.128, 1.006, 5.86], [5.48, 1.425, 10.215], [4.032, 7.667, 8.483], [0.287, 7.834, 7.698], [8.171, 8.088, 8.047], [4.993, 0.003, 12.946], [9.475, 1.37, 5.773], [5.433, 10.312, 6.754], [3.359, 4.628, 9.673], [0.681, 0.228, 10.711], [9.746, 8.509, 10.032], [9.619, 8.668, 8.448], [2.504, 10.096, 7.016], [2.319, 4.42, 5.76], [2.261, 8.677, 6.214], [0.765, 8.012, 6.153], [6.928, 6.639, 10.183], [1.303, 0.606, 6.643], [10.314, 9.224, 5.542], [6.533, 6.864, 14.744], [5.412, 8.695, 6.436], [7.575, 3.194, 5.684], [2.72, 6.742, 14.887], [4.192, 9.274, 12.256], [4.488, 5.679, 10.202], [5.366, 6.668, 13.697], [8.411, 1.251, 11.541], [10.182, 4.249, 9.965], [4.936, 7.294, 7.179], [5.96, 5.532, 10.869], [5.189, 2.773, 10.996], [6.409, 2.52, 7.986], [6.594, 1.3, 9.047], [6.242, 6.45, 7.626], [3.731, 3.217, 10.45], [8.523, 5.543, 8.606], [10.222, 9.599, 11.198], [10.264, 0.127, 6.427], [7.976, 1.271, 9.916], [4.87, 2.612, 12.594], [2.653, 9.36, 12.737], [6.297, 3.936, 10.672], [4.912, 7.94, 12.822], [9.132, 2.937, 6.09], [0.816, 5.0, 6.014], [6.099, 10.469, 8.237], [2.061, 7.751, 10.24], [6.217, 2.586, 6.361], [9.75, 4.507, 8.48], [1.893, 6.874, 13.415], [9.269, 3.171, 7.694], [0.504, 5.069, 7.612], [4.152, 6.164, 6.302], [0.719, 6.55, 5.45], [4.212, 9.257, 10.638], [3.755, 4.588, 6.533], [4.048, 5.849, 14.365], [2.544, 9.824, 8.608], [3.454, 4.271, 8.097], [0.187, 8.456, 12.288], [7.463, 6.754, 8.619], [5.951, 1.666, 14.875], [7.108, 1.502, 12.467], [3.888, 0.28, 6.613], [4.923, 3.544, 6.034], [3.166, 8.605, 9.535], [9.679, 10.195, 7.89], [9.277, 9.14, 17.261], [2.726, 2.578, 21.241], [0.001, 2.569, 21.435], [4.13, 7.819, 21.731], [2.759, 0.82, 23.192], [8.01, 0.821, 23.192], [7.562, 2.554, 19.148], [2.326, 0.934, 14.735], [10.494, 6.066, 21.44], [8.004, 4.32, 23.206], [9.307, 4.168, 19.611], [4.019, 4.39, 19.613], [3.438, 1.111, 17.096], [4.618, 9.376, 16.873], [9.377, 4.316, 21.731], [2.754, 4.318, 23.201], [0.32, 0.814, 23.25], [0.923, 9.045, 14.733], [2.718, 6.063, 21.244], [3.422, 8.153, 15.116], [7.968, 6.064, 21.245], [8.261, 5.942, 19.094], [7.977, 2.58, 21.245], [0.001, 9.564, 21.432], [6.817, 4.472, 19.209], [6.484, 4.282, 16.235], [1.468, 2.568, 22.823], [8.007, 7.817, 23.196], [3.612, 3.618, 17.09], [5.566, 7.824, 23.261], [8.015, 5.858, 15.773], [0.2, 7.556, 16.884], [3.92, 7.735, 19.572], [5.539, 2.504, 18.429], [4.13, 4.32, 21.73], [6.719, 2.572, 22.828], [5.247, 9.568, 21.439], [4.02, 6.172, 17.583], [8.654, 2.922, 17.512], [9.348, 5.902, 17.412], [1.315, 1.612, 18.865], [9.057, 0.932, 19.589], [6.748, 6.571, 17.72], [0.316, 7.817, 23.256], [2.593, 6.031, 19.112], [5.57, 0.82, 23.253], [9.382, 7.815, 21.728], [5.563, 4.32, 23.259], [8.246, 9.687, 18.873], [4.136, 0.822, 21.727], [2.755, 7.817, 23.198], [6.714, 6.069, 22.831], [5.252, 2.573, 21.438], [5.215, 0.469, 18.008], [5.244, 6.072, 21.444], [5.136, 7.822, 17.993], [2.725, 9.567, 21.242], [5.307, 4.554, 17.783], [0.116, 3.06, 18.268], [7.219, 0.825, 17.769], [1.467, 9.564, 22.823], [6.258, 9.27, 18.87], [7.977, 9.567, 21.243], [2.749, 9.896, 15.905], [0.313, 4.316, 23.257], [9.387, 0.816, 21.725], [6.717, 9.569, 22.825], [4.003, 0.747, 19.608], [8.902, 1.326, 14.941], [1.463, 6.064, 22.827], [8.893, 7.827, 19.607], [7.651, 2.544, 15.767], [0.743, 2.919, 16.38], [3.127, 2.583, 18.926], [9.166, 9.599, 14.942], [0.481, 6.435, 10.72], [2.542, 2.678, 15.605], [1.524, 9.204, 17.22], [10.285, 2.869, 14.059], [0.818, 2.423, 10.571], [3.205, 4.656, 12.569], [1.584, 4.254, 18.83], [5.794, 5.629, 12.481], [1.644, 9.834, 19.314], [9.305, 7.273, 15.266], [1.989, 3.599, 13.915], [8.85, 10.197, 11.875], [1.655, 6.338, 15.998], [1.058, 7.15, 18.718], [8.603, 4.146, 14.876]]}, "run_times": ["melt and quench of 2 cells with the learned potential PET-MAD, 64 runs (162 atoms): 1,955 to 5,903 s each on 4 vCPUs (AMD EPYC, Intel Xeon).", "r²SCAN relaxation, 127 runs (162 atoms): 81 to 926 s each on 16 vCPUs (AMD EPYC, Intel Xeon).", "HSE06 single point, 4 runs (162 atoms): 489 to 983 s each on 16 vCPUs (AMD EPYC, Intel Xeon)."]}